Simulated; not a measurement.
{"formula": "C15H10ClFO2S", "space_group": "P-1", "property": "relaxed structure and formation energy", "method": {"name": "r²SCAN+rVV10", "program": "dft", "known_error": "On molecular and organic crystals with hydrogen in our tests, none with a Hubbard U, it put 14 formation energies 0.1 eV per atom below their measured enthalpies, and made volumes 5% too small, on average. Its competing phases and elements may have used any of our builds. Put on one zero, their energies agreed within 0.13 meV per atom in nine of ten, but about one magnetic run in fifty ended in another state."}, "notes": ["The hull is built from a list of measured and predicted phases of these elements, in the same method. Most of those were relaxed by a learned potential and then loosely by DFT, which in a few left the potential's cell as it was.", "The formation energy leaves out zero-point energy, which matters with so much hydrogen.", "The cohesive energy is relative to free atoms, and not to free molecules.", "An organic compound can lie far above the hull and still keep, since its bonds change only over high barriers.", "The groups are judged by their atoms' distances, and leave out bonds to metals.", "A label such as C1 counts that element's sites, in the structure's order.", "Our list of phases has no other structure of this formula, so none was compared.", "In a crystal of molecules, the gap in r²SCAN+rVV10 was typically 35 to 45% narrower than by G₀W₀ in our tests."], "values": {"formation_energy_eV_per_atom": -0.159, "energy_above_hull_meV_per_atom": 272, "cohesive_energy_eV_per_atom": 5.16, "band_gap_eV": 2.71, "gap_is_direct": true, "least_direct_gap_eV": 2.71, "density_g_per_cm3": 1.64, "volume_Å3_per_atom": 10.43, "magnetic_order": "none", "covalent_groups_of_non_metals_per_formula_unit": {"C15H10ClFO2S": 1}, "dimensions_of_bonding": 0, "is_polar": false, "nearest_neighbours_Å": {"C–H": 1.08, "C–F": 1.36, "C–O": 1.37, "C–C": 1.38, "O–S": 1.5, "C–Cl": 1.73}, "neighbours": {"C1, C2, C8, C10, C13, C14 and C15": "1 H at 1.08 Å and 2 C at 1.38 to 1.40 Å (C–C–C 116 to 121°)", "C3": "3 H at 1.09 Å and 1 S at 1.80 Å", "C4": "2 C at 1.39 Å (121° apart) and 1 Cl at 1.73 Å", "C5": "2 C at 1.38 and 1.44 Å (107° apart) and 1 S at 1.77 Å", "C6 and C9": "3 C at 1.40 to 1.44 Å", "C7 and C12": "1 O at 1.37 Å and 2 C at 1.38 to 1.44 Å", "C11": "1 F at 1.36 Å and 2 C at 1.38 and 1.39 Å", "H1, H2, H3, H4, H5, H6, H7, H8, H9 and H10": "1 C at 1.08 to 1.09 Å", "O1": "1 S at 1.50 Å", "O2": "2 C at 1.37 Å (107° apart)", "S": "1 O at 1.50 Å and 2 C at 1.77 and 1.80 Å", "Cl": "1 C at 1.73 Å", "F": "1 C at 1.36 Å"}, "lowest_mixture_of_other_formulas": [{"formula": "C", "share_of_atoms": 0.467}, {"formula": "CH4", "space_group": "I-43m", "share_of_atoms": 0.167, "formation_energy_eV_per_atom": -0.258, "structure_is_from": "the Materials Project"}, {"formula": "(H3O)Cl", "space_group": "R3m", "share_of_atoms": 0.167, "formation_energy_eV_per_atom": -0.969, "structure_is_from": "the Materials Project"}, {"formula": "(H3O)F", "space_group": "Pnma", "share_of_atoms": 0.167, "formation_energy_eV_per_atom": -1.363, "structure_is_from": "the Materials Project"}, {"formula": "S", "share_of_atoms": 0.033}], "energy_above_that_mixture_meV_per_atom": 272}, "structure": {"cell": {"a": 7.299, "b": 8.768, "c": 11.58, "alpha": 73.27, "beta": 68.07, "gamma": 67.44}, "sites": [["C", "2i", 0.1052, 0.3129, 0.2036], ["C", "2i", 0.116, 0.2506, 0.326], ["C", "2i", 0.127, 0.6677, 0.3168], ["C", "2i", 0.2007, 0.205, 0.1161], ["C", "2i", 0.2102, 0.0873, 0.5891], ["C", "2i", 0.2297, 0.0842, 0.3604], ["C", "2i", 0.2479, 0.0178, 0.4866], ["C", "2i", 0.2493, 0.9355, 0.8138], ["C", "2i", 0.256, 0.9507, 0.6889], ["C", "2i", 0.3091, 0.0378, 0.1486], ["C", "2i", 0.315, 0.7744, 0.8764], ["C", "2i", 0.3232, 0.8056, 0.637], ["C", "2i", 0.3277, 0.979, 0.2692], ["C", "2i", 0.3826, 0.6302, 0.8246], ["C", "2i", 0.3858, 0.6447, 0.7012], ["H", "2i", 0.0173, 0.442, 0.1783], ["H", "2i", 0.0304, 0.3325, 0.3959], ["H", "2i", 0.1365, 0.7566, 0.2285], ["H", "2i", 0.194, 0.5392, 0.2992], ["H", "2i", 0.2038, 0.6876, 0.3734], ["H", "2i", 0.2006, 0.0425, 0.8591], ["H", "2i", 0.3805, 0.9548, 0.0797], ["H", "2i", 0.424, 0.8522, 0.2925], ["H", "2i", 0.4285, 0.5089, 0.8821], ["H", "2i", 0.4283, 0.5357, 0.6591], ["O", "2i", 0.2429, 0.3185, 0.6793], ["O", "2i", 0.3147, 0.8464, 0.5156], ["S", "2i", 0.1423, 0.3027, 0.5938], ["Cl", "2i", 0.1858, 0.2778, 0.9628], ["F", "2i", 0.3143, 0.7538, 0.9973]], "relaxed_in": "r²SCAN+rVV10", "before_relaxation": {"source": "a measured one from the Crystallography Open Database", "space_group": "P-1", "cell": {"a": 7.709, "b": 8.524, "c": 11.637, "alpha": 74.57, "beta": 70.89, "gamma": 67.11}, "sites": [["C", "2i", 0.0839, 0.2989, 0.2126], ["C", "2i", 0.1021, 0.2355, 0.3319], ["C", "2i", 0.1025, 0.6816, 0.3148], ["C", "2i", 0.1912, 0.1947, 0.1234], ["C", "2i", 0.2189, 0.0742, 0.5878], ["C", "2i", 0.2318, 0.0721, 0.3619], ["C", "2i", 0.2548, 0.0038, 0.4866], ["C", "2i", 0.269, 0.9175, 0.8076], ["C", "2i", 0.2722, 0.9326, 0.6848], ["C", "2i", 0.3174, 0.0307, 0.1506], ["C", "2i", 0.3368, 0.7522, 0.8676], ["C", "2i", 0.3396, 0.7849, 0.632], ["C", "2i", 0.3397, 0.9706, 0.2692], ["C", "2i", 0.4042, 0.6049, 0.8151], ["C", "2i", 0.406, 0.6192, 0.6935], ["H", "2i", 0.001, 0.4097, 0.1927], ["H", "2i", 0.0266, 0.3029, 0.3933], ["H", "2i", 0.0994, 0.7603, 0.2385], ["H", "2i", 0.1681, 0.5656, 0.2979], ["H", "2i", 0.1705, 0.7072, 0.3594], ["H", "2i", 0.224, 0.0133, 0.8466], ["H", "2i", 0.3866, 0.9614, 0.0898], ["H", "2i", 0.4273, 0.8617, 0.2876], ["H", "2i", 0.448, 0.4968, 0.8613], ["H", "2i", 0.4494, 0.5229, 0.6554], ["O", "2i", 0.242, 0.3183, 0.6759], ["O", "2i", 0.3275, 0.8265, 0.5118], ["S", "2i", 0.1409, 0.2965, 0.5951], ["Cl", "2i", 0.1689, 0.2704, 0.973], ["F", "2i", 0.3369, 0.7316, 0.9876]]}}, "measured": ["Measured at 100 K: a = 7.709 Å, b = 8.524 Å, c = 11.637 Å, α = 74.57°, β = 70.89° and γ = 67.11° (Choi et al., Acta Crystallographica E, 2010; COD 2225129). The relaxed volume is 4.8% smaller. In the measured cell, the relaxed fractional coordinates put every atom but H within 0.25 Å of its measured place, and every H within 0.33 Å. A measured place of H is often rough, above all where it was found with X-rays, which hardly see H and put it too near the atom that it is bonded to."], "notes_on_the_results": {"notes": ["DFT reaches this structure both by itself and after a learned potential has taken the relaxation's first steps. No distortion of lower symmetry was looked for, except any that an order of spins or orbitals brings, so the crystal may be unstable against one.", "The strongest bonds, judged by their lengths, form separate C₁₅H₁₀O₂SClF groups, and the shortest contact between those is H–H at 2.21 Å. Between atoms other than H it is O–Cl at 3.08 Å.", "The formation energy is relative to graphite, H₂ molecules, O₂ molecules, orthorhombic S₈, Cl₂ molecules and F₂ molecules.", "No moments survive from a start with parallel spins.", "The band gap is direct, at the zone-boundary point k = (0.5, 0.5, 0). Here k is in the reciprocal axes of the conventional cell."]}, "run_times": {"relaxation_and_ground_state": ["The learned potential PET-MAD, first guess at the structure, which DFT may not use (60 atoms): 31 s on 4 vCPUs (Intel Xeon).", "r²SCAN+rVV10 single point, 2 runs (60 atoms, 18 k-points, spin-polarised): 12 to 13 s each on 16 vCPUs (AMD EPYC).", "r²SCAN+rVV10 relaxation, 5 runs (60 atoms): from 11 s (18 k-points, 2 steps) to 38 s (18 k-points, 17 steps) on 16 vCPUs, summing to 1.9 min.", "r²SCAN+rVV10 single point with band energies, 3 runs (60 atoms, 18 k-points): from 10 s (bands at 30 k-points) to 44 s (bands at 96 k-points) on 16 vCPUs, summing to 70 s.", "Together these used 58 vCPU-minutes."]}}